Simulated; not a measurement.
{"formula": "Ni5Al2Ge", "space_group": "I4/mmm", "property": "plasma frequency and Fermi velocity", "method": {"name": "r²SCAN", "program": "The DFT code and BoltzTraP2 26.3.1", "known_error": "In our tests on 28 metals, its plasma frequencies missed the measured ones by 13% in the median and were mostly too high, most of all in the magnets Fe and FeSn, at 1.7 and 2.6 times the measured."}, "notes": ["BoltzTraP2 interpolated the bands from 212 irreducible k-points. The sums over the Fermi surface are at 300 K, without spin–orbit coupling. The plasma frequency is Drude's, unscreened. All electrons are taken to have one mean free path λ, which isn't calculated. Correlations that make electrons heavier are left out."], "structure": {"cell": {"a": 3.708, "c": 13.306}, "sites": [["Ni", "2a", 0, 0, 0], ["Ni", "8g", 0, 0.5, 0.1262], ["Al", "4e", 0, 0, 0.2462], ["Ge", "2b", 0, 0, 0.5]], "relaxed_in": "r²SCAN", "starting_structure": "a calculated one from the Alexandria database"}, "values": {"plasma_frequency_eV": 4.13, "rms_fermi_velocity_1e5_m_per_s": 3.94, "resistivity_times_mean_free_path_1e-16_ohm_m2": 12.6, "lowest_plasma_frequency_eV": 3.98, "highest_plasma_frequency_eV": 4.21, "resistivity_times_mean_free_path_along_best_axis_1e-16_ohm_m2": 11.6, "resistivity_times_mean_free_path_along_worst_axis_1e-16_ohm_m2": 15.1}, "ground_state": {"method": "r²SCAN", "program": "dft", "energy_above_hull_meV_per_atom": 61, "magnetic_order": "none"}, "notes_on_the_results": {"notes": ["The plasma frequency is 4.21 eV in the ab plane and 3.98 along c, with a root mean square of 4.13. On their own k-mesh, these sums have 0.48 states per eV and atom at the Fermi level.", "The resistivity times λ is 11.6 × 10⁻¹⁶ Ω m² in the ab plane and 15.1 along c, with a harmonic mean of 12.6."]}, "run_times": {"this_property": ["r²SCAN single point with band energies, 2 runs (8 atoms, 512 k-points): 12 s (bands at 87 k-points) and 16 s (bands at 212 k-points) on 4 vCPUs (AMD EPYC).", "r²SCAN single point with band energies (8 atoms, 512 k-points, bands at 320 k-points): 10 s on 16 vCPUs (AMD EPYC).", "BoltzTraP2, band interpolation and Boltzmann transport, 2 runs (8 atoms, 7 bands): 6 s (87 irreducible k-points) and 7 s (212 irreducible k-points) on 4 vCPUs (Intel Xeon).", "Together these used 5.4 vCPU-minutes."]}}